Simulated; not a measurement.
{"formula": "BaCrSe2", "space_group": "P4/nmm", "property": "magnetocrystalline anisotropy and orbital moments", "method": {"name": "r²SCAN with spin–orbit coupling, in the projected form, by second variation", "program": "dft", "known_error": "Our tests hardly cover such a crystal, and so don't give its error. r²SCAN has no unique form for spins that can tilt. On 60 random magnets with small cells, in the DFT code but with older PAW data and coarser k-meshes, the spin–orbit part in its multicollinear form, which we trust less, differed from the projected form's by a median of 21%, and had the other sign for 6. In the projected form, second variation came within 10% of self-consistent runs for 56 of the 58 of those that had both."}, "notes": ["The anisotropy is for 0 K, and includes the dipolar energy. We haven't tested the orbital moments against measurements.", "An element's sites are numbered as they come in the structure.", "The remaining notes are on the crystal's structure and ground state.", "r²SCAN+rVV10 can give a metal moments that are too large, or that the real one lacks, and can choose the wrong order.", "r²SCAN puts the magnetic metals Cr, Fe and Co too low in energy beside many of their compounds, so this crystal's energy above the hull may be too high."], "caution": "Some of these results are doubtful; see the notes after them.", "values": {"anisotropy_constant_MJ_per_m3": -0.053, "anisotropy_energy_meV_per_magnetic_atom": -0.036, "easy_plane_at_right_angles_to": "c", "direction_is_clear_of_the_known_error": false, "orbital_moments_μB": {"spins along c": {"Cr": -0.009, "Se1": 0.004}, "spins along a": {"Cr": 0.005, "Se1": 0.008}}}, "structure": {"origin_choice": 2, "cell": {"a": 4.8, "c": 9.439}, "sites": [["Ba", "2c", 0.25, 0.25, 0.3066], ["Cr", "2c", 0.25, 0.25, 0.912], ["Se", "2a", 0.75, 0.25, 0], ["Se", "2c", 0.25, 0.25, 0.6458]], "relaxed_in": "r²SCAN+rVV10", "starting_structure": "a calculated one from the Open Quantum Materials Database"}, "ground_state": {"method": "r²SCAN+rVV10", "program": "dft", "energy_above_hull_meV_per_atom": 35, "magnetic_order": "antiferromagnetic", "kind_of_order_is_decided_in_this_method": false}, "notes_on_the_results": {"notes": ["In the calculated order, spins are parallel out to 7.77 Å, and opposed in all of the Cr–Cr pairs at 8.49 Å and in all at 9.44 Å. The real crystal's pattern can be another.", "These values may be far off, even in sign, since it is an insulator whose Cr has 4 of one spin's d orbitals, and none of the other's, over 80% full.", "Spin–orbit coupling is added to the collinear state by second variation. In r²SCAN the spin moments within atomic spheres are Cr ±3.43, Se1 ±0.09 μB. Without spin–orbit coupling, and on a rough k-mesh, the gap is about 0.2 eV, though the ground state's bands touch or overlap between its points.", "The spins come out lying in the plane at right angles to c. Along c they cost 0.0359 meV per magnetic atom more, so K = −0.053 MJ/m³, to within about 0.016 from the k-points and their smearing. K is less than semilocal functionals usually miss by in an insulator, so which direction is easier isn't settled.", "In meV per magnetic atom, the energy along a less that along c is made of +0.058 from spin–orbit coupling in second variation and −0.094 from the dipolar fields between the atoms (without a sample's shape). Half the change in each element's spin–orbit energy is Ba +0.042, Cr +0.155, Se −0.136. That splits what two elements cause together equally between them, and would add up to the first part if second order were exact.", "Orbital moments are means over a site's atoms, projected on orthogonalised (Löwdin) atomic orbitals, in second variation, and positive where parallel to the atom's spin.", "The elements' parts nearly cancel, so second variation may be far off a self-consistent result.", "The dipolar part is summed over the spin density of the run without spin–orbit coupling. It leaves out each atom's field on itself, taking an atom to be all the points that lie nearest to it. With touching spheres as the atoms, it would be −0.090 meV per magnetic atom, in place of −0.094.", "In its projected form, r²SCAN sees the spin density only along the direction that is being tested, so a tilt of the spins away from that direction has no exchange field.", "The finest k-mesh has 288 points, with a smearing of 0.05 eV. The directions are compared by their free energies at that smearing. The PAW data and the cutoff, of 528 eV, are the defaults of the DFT code.", "The remaining notes are on the crystal's structure and ground state.", "The ground state's bands, in r²SCAN+rVV10, touch or overlap only slightly, and that functional can close a real gap."]}, "run_times": {"this_property": ["r²SCAN single point (16 atoms, 36 k-points, spin-polarised): 10 s on 8 vCPUs (Intel Xeon).", "NumPy and SciPy, dipolar sum over the spin density: 7 s on 8 vCPUs (Intel Xeon).", "r²SCAN single point with force-theorem magnetic anisotropy, continued from the converged state, 2 runs (16 atoms, 36 k-points, spin-polarised): 55 s and 2.2 min (288-point k-mesh for the non-self-consistent bands) on 8 vCPUs (Intel Xeon).", "Together these used 27 vCPU-minutes."]}}